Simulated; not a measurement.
{"formula": "Tl2RhF6", "space_group": "P-3m1", "property": "effective masses", "method": {"name": "r²SCAN without spin–orbit coupling or phonons, as the bare bands' conductivity masses, averaged over each edge's carriers at 300 K", "program": "The DFT code and BoltzTraP2 26.3.1"}, "notes": ["A carrier's mass is the harmonic mean over directions.", "The distance to the next band is the least at one k-point, among the states within 0.1 eV of the edge.", "The moments are held in their order, which a real crystal may have lost at 300 K. Another order, even of nearly the same energy, can halve or double a heavy mass.", "Values are capped at 50 mₑ. A heavier mass is only rough, and the interpolation's noise can make it far too light.", "The remaining notes are on the crystal's structure and ground state.", "With spin–orbit coupling a gap in r²SCAN is usually too narrow, so it needn't be nearer the real one than the gap without.", "The magnetic orders were compared without spin–orbit coupling, which is strong on Rh, and can change which is lowest.", "r²SCAN can choose the wrong magnetic order, or give one to a crystal that really has none."], "caution": "Some of these results are doubtful; see the notes after them.", "values": {"electron_mass_mₑ": 46, "electron_masses_by_direction_mₑ": {"in the ab plane": 39, "along c": "over 50"}, "electron_density_of_states_mass_mₑ": 14, "effective_density_of_conduction_states_at_300_K_per_cm3": 1.3e+21, "distance_to_the_next_conduction_band_of_its_spin_eV": 2.08, "hole_mass_mₑ": 5.7, "hole_masses_by_direction_mₑ": {"in the ab plane": 4.0, "along c": 36}, "hole_density_of_states_mass_mₑ": 11, "effective_density_of_valence_states_at_300_K_per_cm3": 9.3e+20, "distance_to_the_next_valence_band_of_its_spin_eV": 0.0}, "structure": {"cell": {"a": 5.925, "c": 4.761}, "sites": [["Tl", "2d", "1/3", "2/3", 0.295], ["Rh", "1a", 0, 0, 0], ["F", "6i", 0.1563, 0.8437, 0.7765]], "relaxed_in": "r²SCAN", "starting_structure": "a calculated one from the Open Quantum Materials Database"}, "ground_state": {"method": "r²SCAN", "program": "dft", "energy_above_hull_meV_per_atom": 10, "magnetic_order": "antiferromagnetic"}, "notes_on_the_results": {"notes": ["Spin–orbit coupling, which is left out, takes much of r²SCAN's gap, so the real masses may be far from these, and even several times lighter.", "Electrons: 39.0 mₑ in the ab plane and 73 along c, with a harmonic mean of 46.2. Their density-of-states mass, with all bands and valleys, is 13.8 mₑ. At the edge's own wavevector, the next band of its spin lies 2.44 eV higher. Among the states within 0.1 eV of the edge, that vertical distance falls to about 2.08 eV.", "The gap of these bands, 0.32 eV, is well under HSE06's, 1.77, so their edges may be other states than the real ones, or have other shapes.", "The magnetic cell is twice as large as the crystal's primitive cell. That folds the bands, so the next band can be the same one, brought from another wavevector.", "The remaining notes are on the crystal's structure and ground state.", "Without a U, the gap in r²SCAN of a compound with moments on an open d shell can be several times too narrow."], "on_the_method": {"known_error": "We have no test on magnets or on bands as narrow as its electrons' and holes', whose masses depend strongly on the functional, and whose real carriers often hop as small polarons."}}, "run_times": {"this_property": ["r²SCAN single point with band energies, 5 runs (18 atoms, 192 k-points, spin-polarised): from 14 s (bands at 31 k-points) to 74 s (bands at 320 k-points) on 16 vCPUs (Intel Xeon), summing to 3.4 min.", "BoltzTraP2, band interpolation and Boltzmann transport (18 atoms, 10 bands, 159 irreducible k-points): 6 s on 4 vCPUs (AMD EPYC).", "Together these used 55 vCPU-minutes."]}}